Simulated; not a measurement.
{"formula": "Sc8CSe3S3", "space_group": "R-3m", "property": "optical response and colour of a metal", "method": {"name": "r²SCAN", "program": "dft", "known_error": "In our tests on 21 metals, its reflectance near 633 nm missed the measured one by 4 percentage points in the median, but by 19 to 28 in copper, TiN and AuAl₂, and in an earlier test by 38 in VN."}, "notes": ["The spectrum is that of independent particles, without local fields or spin–orbit coupling. The free electrons' damping isn't calculated, but taken as 0.1 eV. The transitions between bands are smeared by 0.1 eV, and their lifetimes, which would smooth peaks and dips, are left out.", "A reflectance is a flat surface's at normal incidence, and the colour is that of its mirror reflection in daylight. They and ε are means over polarisations. The film is free-standing and has that mean ε, and the sunlight is AM1.5G. The sphere is far smaller than the wavelength, and a value for a range is a mean over photon energy. The dip is the lowest clear local minimum from 390 to 750 nm, and its place is only rough.", "The lowest plasmon is taken as the first energy at which ε₁ rises through zero with an ε₂ under 2, or under 5 if that zero is sharp. The strongest peak of energy loss can lie far higher. Over 8 eV ε₁ often grazes zero, so the plasmon can be many eV wide, and another zero could have counted. Its energy hasn't been tested against measurement."], "values": {"unscreened_plasma_energy_of_free_electrons_eV": 2.57, "least_unscreened_plasma_energy_over_polarisations_eV": 1.91, "polarisation_of_plasmon_and_onset": "across c", "lowest_plasmon_eV": 18.1, "interband_onset_eV": null, "reflectance_percent": {"450 nm": 21, "550 nm": 36, "633 nm": 46, "650 nm": 48}, "permittivity_at_633_nm": {"ε1": -2.4, "ε2": 7.9}, "dip_in_reflectance": {"wavelength_nm": 460, "reflectance_percent": 20}, "interband_ε2": {"0.5 eV": 40, "0.75 eV": 32, "1 eV": 23, "1.25 eV": 17, "1.5 eV": 13, "2 eV": 7.5, "3 eV": 4.8, "5 eV": 6.5}, "plasmonic_quality_−ε1/ε2_at_633_nm": 0.3, "colour_CIELAB": {"L*": 67, "a*": 4, "b*": 22, "C*": 23}, "sunlight_absorbed_by_an_opaque_piece_percent": 51, "daylight_through_a_10_nm_film_percent": 55, "width_of_hyperbolic_range_eV": 0.0, "absorption_of_a_small_sphere_in_water_um2_per_um3": {"400 to 700 nm": 28, "700 to 1350 nm": 9.3}, "mean_interband_ε2_from_800_to_2500_nm": 24}, "structure": {"cell": {"a": 7.37, "c": 18.558}, "sites": [["Sc", "6c", 0, 0, 0.2596], ["Sc", "18h", 0.1503, 0.8497, 0.0695], ["C", "3a", 0, 0, 0], ["Se", "9d", 0.5, 0, 0.5], ["S", "9e", 0.5, 0, 0]], "relaxed_in": "r²SCAN", "starting_structure": "a calculated one from the Alexandria database"}, "ground_state": {"method": "r²SCAN", "program": "dft", "energy_above_hull_meV_per_atom": 38, "magnetic_order": "none"}, "notes_on_the_results": {"notes": ["The free electrons' plasma energy is 2.57 eV (2.8 across c and 1.9 along c). The plasmon is given for light polarised across c, where the crystal conducts best. That polarisation's ε₁ first rises through zero at 2.43 eV, but with an ε₂ of 4.4 that is too damped to count as a plasmon. With such a loss a zero counts only if its width is under a fifth of its energy, and this one's width is 1.93 eV. The lowest zero that is sharp, or has little loss, is the plasmon at 18.10 eV.", "Up to 8 eV, the mean ε₂ of the transitions between bands has a local peak of 6.7 at 4.7 eV. For light polarised across c, the ε₂ of the transitions between bands is already over 1 at 0.3 eV, the lowest energy that is looked at, so no onset is given. A clear window, in which it stays under 1 just above the plasmon, is looked for only where the plasmon lies under 5 eV.", "At 633 nm, depending on the polarisation, it reflects 46% across c and 48% along c, a contrast of 3 points by the unrounded values.", "Between 0.5 and 5 eV, a small sphere of it in water absorbs with its most prominent peak at 2.38 eV, where its cross-section for each volume is 34 μm² per μm³ and ε is −0.21 + 4.7i for the polarisation that absorbs most. By 5 eV that cross-section has risen further, to 42. The sphere's plasmon needs ε₁ near −3.5 and a small ε₂.", "From 0.55 eV to 1.62 eV, ε₁ is negative for one polarisation and positive for another, and that is the widest of several such stretches. But to count as hyperbolic it has to be larger in size than ε₂ in both, and no such range is 0.05 eV wide. Within that stretch it comes nearest at 1.04 eV, where ε is −16 + 25i across c and 11 + 17i along c."]}, "run_times": {"this_property": ["r²SCAN single point with independent-particle optics (15 atoms, 6×6×6 k-mesh, 204 bands, k·p interpolation between the k-points): 2.0 min on 4 vCPUs (Intel Xeon)."]}}